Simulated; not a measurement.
{"formula": "BaSr2CdBr8", "space_group": "P2/m", "property": "band gap", "method": {"name": "HSE06, without phonons or spin–orbit coupling, but for the values that name the coupling", "program": "dft"}, "values": {"band_gap_eV": 4.4, "gap_type": "direct", "valence_top_at": "Γ", "conduction_bottom_at": "Γ", "least_direct_gap_eV": 4.4, "band_gap_with_spin_orbit_eV": 4.31}, "structure": {"cell": {"a": 6.811, "b": 9.145, "c": 6.926, "beta": 90.08}, "sites": [["Ba", "1a", 0, 0, 0], ["Sr", "2l", 0.5, 0.2627, 0.5], ["Cd", "1b", 0, 0.5, 0], ["Br", "2m", 0.2558, 0, 0.62], ["Br", "2n", 0.2345, 0.5, 0.6623], ["Br", "4o", 0.2433, 0.2811, 0.141]], "relaxed_in": "r²SCAN+rVV10", "starting_structure": "a calculated one from the Alexandria database"}, "ground_state": {"method": "r²SCAN+rVV10", "program": "dft", "energy_above_hull_meV_per_atom": 89, "band_gap_eV": 3.71, "magnetic_order": "none"}, "notes_on_the_results": {"notes": ["The gap with spin–orbit coupling is HSE06's, less the 0.09 eV that the coupling takes from the gap in r²SCAN on this structure."], "on_the_method": {"known_error": "In our tests on ten ionic halides to which it gave 4 to 6 eV, HSE06 was 1.1 to 2.6 eV narrower than the measured band gap."}}, "run_times": {"this_property": ["HSE06 single point with band energies (12 atoms, 16 k-points, bands at 5 k-points): 18 s on 16 vCPUs (Intel Xeon).", "r²SCAN single point, 2 runs (12 atoms): 19 s (24 k-points) and 29 s (96 k-points) on 4 vCPUs (Intel Xeon).", "r²SCAN single point with band energies (12 atoms, 24 k-points, bands at 64 k-points): 13 s on 16 vCPUs (Intel Xeon).", "r²SCAN single point with band energies (12 atoms, 24 k-points, bands at 29 k-points): 43 s on 4 vCPUs (Intel Xeon).", "r²SCAN+SOC single point with band energies (12 atoms, 24 k-points, with a search for the band edges over many further k-points): 26 s on 16 vCPUs (Intel Xeon).", "Together these used 21 vCPU-minutes.", "Of these, the runs added for a study of the band edges with spin–orbit coupling (methods run: r²SCAN, r²SCAN+SOC) used 16 vCPU-minutes.", "A calculation may also rest on runs that weren't added for it."]}}